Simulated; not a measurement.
{"formula": "Sn2O(CN2)", "space_group": "Pccn", "property": "point defect", "of": {"defect": "O on N's site"}, "method": {"name": "r²SCAN supercell at one k-point, searched from several starting structures in PBEsol, corrected for its size, and set against HSE06's band edges", "program": "VASP 6.6.1, with our DFT code for the band edges and the permittivity, and pydefect 0.10.1 for the correction"}, "notes": ["Charges from +1 to −1 were calculated, in a supercell of 96 atoms whose images lie 11.1 Å apart. There, at one mean-value k-point, away from Γ, VASP relaxed eleven defect structures with PBEsol, and then, with r²SCAN, the best at each charge that the defect held. A relaxation stops, often at its first step in the second functional, once it is predicted to gain under 4 meV more in the first or 8 meV in the second, and that gain is counted. One that runs out of steps may have up to 50 meV left. The size correction (after Kumagai and Oba) uses a static permittivity of 12 to 69 by axis.", "Only the nearest neighbours are listed, so longer bonds may be left out.", "The remaining notes are on the crystal's structure and ground state.", "The gap in r²SCAN is typically 20 to 30% too narrow, by our tests."], "caution": "Some of these results are doubtful; see the notes after them.", "values": {"host_band_gap_eV": 2.0, "stable_charges": [1, -1], "transition_levels": [{"charges": "+1/-1", "above_valence_band_eV": 1.41, "below_conduction_band_eV": 0.59}], "formation_energy_with_fermi_level_at_valence_band_top_eV": {"+1": 0.31, "-1": 3.12}, "formation_energy_with_fermi_level_in_mid_gap_eV": 1.31, "growth_for_these_energies": {"chemical_potentials_from_elements_at_0_K_eV": {"O": -2.8, "N": 0.0}, "in_equilibrium_with": ["the phases into which the crystal would decompose, in its place", "elemental Sn", "solid SnO₂ from the Materials Project"]}}, "structure": {"cell": {"a": 5.46, "b": 13.506, "c": 5.561}, "sites": [["Sn", "8e", 0.0476, 0.1505, 0.4651], ["C", "4a", 0, 0, 0], ["O", "4c", 0.25, 0.25, 0.2504], ["N", "8e", 0.1231, 0.0665, 0.0874]], "relaxed_in": "r²SCAN", "starting_structure": "a calculated one from the Materials Cloud three-dimensional crystals database, as copied in the data set Massive Atomic Diversity"}, "ground_state": {"method": "r²SCAN", "program": "our DFT code", "energy_above_hull_meV_per_atom": 78, "magnetic_order": "none"}, "notes_on_the_results": {"notes": ["Aligned by the mean electrostatic potential, HSE06's valence-band top lies 0.24 eV below r²SCAN's, and its conduction-band bottom 0.19 eV above r²SCAN's, whose gap is 1.56 eV with the supercell's settings. These values leave out spin–orbit coupling, which hardly changes the ground state's gap. Unless it is said below, a deep level stays put while those edges move, so its depth changes by that edge's shift.", "The level (+1/−1) takes more than one electron at once (negative U), and there the charge 0 lies 0.12 eV higher with its electron self-trapped (and its self-interaction taken out).", "At a charge of +1, it has 1 C at 1.21 Å, where N had 1 C at 1.22 Å. At a charge of −1, it has 3 Sn at 2.06 to 2.30 Å, where N had 1 C at 1.22 Å and 1 Sn at 2.23 Å (of which 1 C is now 2.82 Å away), and lies 1.4 Å off the site, and one Sn atom has moved 1.0 Å towards the defect's site.", "By these energies the crystal can't form from N₂ and O₂ at 1000 K and 1 bar (−1.03 eV for N and −1.10 eV for O), so, of the growths that its competing phases allow, the one that needs the least of those gases is taken, whether or not it is the best. These energies put the crystal 73 meV per atom above its competing phases of other formulas, so it is taken as level with them, which narrows the chemical potentials' range or fixes them.", "The following capture's numbers are only for information, and aren't settled, since one of its two states is never stable. At a charge of 0 the defect can capture a hole from the valence-band top, which frees 1.53 eV. The atoms then move, by 5.7 amu^½ Å in mass-weighted distance, and give 0.73 eV to phonons, so the emission peaks at 0.80 eV. Of that relaxation, 0.20 eV is the correction for the cell's size, mostly for the ions' polarisation beyond it. The motion and its forces are only those within the cell. By the forces that set off that motion, the phonons' mean energy is 47 meV, and so the Huang–Rhys factor is 15. That makes the band 0.44 eV wide at half its height in the cold, and 0.51 eV at 300 K. The two states' parabolas cross 0.22 eV up, which is the classical barrier to capture without light. Any error in HSE06's gap passes into these energies. This capture is at the level (+1/0), 1.53 eV above the valence-band top and 0.46 eV below the conduction-band bottom. That isn't among the levels above, since the state at a charge of 0 misses being stable by 0.12 eV where it comes nearest. In that state the electron traps itself. It is shared by two Sn, which close from 3.97 to 3.53 Å and hold 43% and 21% of its orbital.", "With the Fermi level at the valence-band top, the formation energy is 1.84 eV at a charge of 0. By these runs that charge is never stable.", "No growth is in equilibrium with so unstable a crystal. Its own atoms' chemical potentials are on average 0.07 eV higher than those that are used, and one element's may be many times that, which would shift the formation energies, but not the levels."], "on_the_method": {"known_error": "This sort of defect wasn't checked systematically, but donors' levels deeper than 0.1 eV were 0.4 eV from measured ones on average, and anion vacancies' 0.6 eV; formation energies were 0.5 eV off for Schottky and Frenkel pairs, nearly all in halides, and a like calculation of neutral oxygen vacancies was 0.8 eV off."}}, "run_times": {"this_property": ["Our DFT code, r²SCAN single point (24 atoms, 24 k-points): 17 s on 4 vCPUs (AMD EPYC).", "Our DFT code, HSE06 single point with band energies (24 atoms, 24 k-points, bands at 3 k-points): 3.6 min on 16 vCPUs (AMD EPYC).", "Our DFT code, r²SCAN single point with band energies (24 atoms, 64 k-points, bands at 4 k-points): 27 s on 4 vCPUs (AMD EPYC).", "Our DFT code, r²SCAN DFPT Γ-point phonons, permittivity and Born charges with their ground state (24 atoms, 40 k-points, further k-points of its own for the field's response): 1.8 min on 16 vCPUs (AMD EPYC).", "Our DFT code, r²SCAN DFPT Γ-point phonons with their ground state (24 atoms, 168 k-points): 3.5 min on 16 vCPUs (AMD EPYC).", "pydefect, finite-size charge corrections, 14 runs: 2 to 4 s each on 4 vCPUs, summing to 40 s.", "Its runs, timed or not, include those on the perfect crystal, and any on an element, but not those behind its hull of competing phases."]}}